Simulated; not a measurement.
{"formula": "Pb2O3", "space_group": "P2_1/c", "property": "an insulator's gap by GW with its levels iterated, and r²SCAN's screening held", "method": {"name": "evGW₀, starting from the crystal as relaxed in r²SCAN", "program": "VASP 6.6.1; our DFT code", "as_run": ["evGW₀, by VASP on top of our DFT code's G₀W₀, on the structure that r²SCAN relaxed in our DFT code, without spin–orbit coupling or phonons. The levels in G are iterated, while the orbitals and the screening stay r²SCAN's."], "by_quantity": ["band gap, least direct gap: evGW₀"], "in_general": "The quasiparticle levels are put back into the Green's function until they reproduce themselves, while the orbitals and the screening stay r²SCAN's. That suits s and p semiconductors, and fails where r²SCAN's bands are poor. Spin–orbit coupling and phonons are left out. On nine simple solids it missed measured gaps, with phonons' effect removed, by 0.1 eV on average and 0.4 at worst. Our DFT code calculates the first step and VASP the further cycles. Our own scripts extrapolate the first step in plane waves and k-points, add the cycles' change, and interpolate onto denser bands."}, "notes": ["evGW₀, by VASP on top of our DFT code's G₀W₀, on the structure that r²SCAN relaxed in our DFT code, without spin–orbit coupling or phonons. The levels in G are iterated, while the orbitals and the screening stay r²SCAN's."], "structure": {"cell": {"a": 7.601, "b": 5.673, "c": 7.879, "beta": 113.02}, "sites": [["Pb", "4e", 0.0871, 0.2457, 0.1165], ["Pb", "4e", 0.3876, 0.7423, 0.8499], ["O", "4e", 0.0629, 0.0697, 0.3584], ["O", "4e", 0.1907, 0.5899, 0.551], ["O", "4e", 0.3677, 0.1272, 0.7621]], "relaxed_in": "r²SCAN", "starting_structure": "a calculated one from the Materials Project"}, "values": {"band_gap_by_evGW₀_in_eV": 2.3, "least_direct_gap_by_evGW₀_in_eV": 2.4}, "notes_on_the_results": {"notes": ["Band gap by evGW₀: 2.30 eV, indirect, from a point near k = (0.06, 0.19, −0.06) to the zone-boundary point k = (0.5, 0, 0). The least direct gap is 2.40 eV, at the zone-boundary point k = (0.5, 0, 0). Here k is in the reciprocal axes of the conventional cell.", "Between the two edge states r²SCAN gives a gap of 1.41 eV, one step of GW from it gives 2.21 and evGW₀ gives 2.30.", "One step keeps only the share Z of the correction, 0.75 at the top and 0.77 at the bottom, and iterating the levels restores part of the rest.", "Convergence: the first step is our DFT code's, extrapolated in its k-mesh and basis, with a remainder that is fitted to higher cutoffs in small cells. What the cycles add to it is VASP's, on 8 k-points with the screening cut off at 100 eV. The numerical error is about ±0.08 eV, its largest part from the first step's extrapolations.", "Spin–orbit coupling changes r²SCAN's gap by under 0.02 eV, which isn't included."], "on_the_method": {"caveats": ["The numerical error is about ±0.08 eV, its largest part from the first step's extrapolations."], "uncertainty_of_the_calculation": {"band gap": "0.08 eV"}}}, "run_times": {"this_calculation": ["Our DFT code, G₀W₀@r²SCAN quasiparticle energies with their ground state, 4 runs (20 atoms): from 18 s (2 k-points, 802 bands, 100 eV screening cutoff) to 64 s (2 k-points, 1,629 bands, 165 eV screening cutoff) on 4 vCPUs (AMD EPYC), summing to 2.7 min.", "Our DFT code, G₀W₀@r²SCAN quasiparticle energies with their ground state, 2 runs (20 atoms): 19 s (24 k-points, 802 bands, 100 eV screening cutoff) and 30 s (2 k-points, 3,101 bands, 260 eV screening cutoff) on 16 vCPUs (AMD EPYC).", "Our DFT code, r²SCAN single point with band energies, 2 runs (20 atoms, 36 k-points): 14 s (bands at 2 k-points) and 16 s (bands at 8 k-points) on 4 vCPUs (AMD EPYC).", "Our DFT code, r²SCAN+SOC single point with band energies (20 atoms, 36 k-points, with a search for the band edges over many further k-points): 13 s on 16 vCPUs (AMD EPYC)."]}}